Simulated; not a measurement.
{"formula": "Bi2Ge2Te5", "space_group": "R3m", "property": "band gap under pressure", "method": {"name": "r²SCAN+rVV10, from cells of slightly less and more volume with the shape and atoms relaxed, at 0 K", "program": "dft", "known_error": "In our tests of r²SCAN on nine mostly stiff crystals without moments, the gap's dE/d ln V was on average 1.0 eV from the measured one and its dE/dP 7 meV per GPa, though a soft crystal's error per GPa can be many times that."}, "notes": ["Its molecules, chains or layers are only weakly bound to one another, so the modulus, and any slope per GPa, is rough.", "The remaining notes are on the crystal's structure and ground state.", "Without spin–orbit coupling, the gap in r²SCAN+rVV10 of a compound of Pb, Bi or Po can be far wider than the real one, as it is in PbTe and Bi₂Te₃.", "With spin–orbit coupling a gap in r²SCAN+rVV10 is usually too narrow, so it needn't be nearer the real one than the gap without."], "caution": "Some of these results are doubtful; see the notes after them.", "structure": {"cell": {"a": 4.264, "c": 54.364}, "sites": [["Bi", "3a", 0, 0, 0], ["Bi", "3a", 0, 0, 0.4108], ["Ge", "3a", 0, 0, 0.1944], ["Ge", "3a", 0, 0, 0.5936], ["Te", "3a", 0, 0, 0.1099], ["Te", "3a", 0, 0, 0.2999], ["Te", "3a", 0, 0, 0.5025], ["Te", "3a", 0, 0, 0.7045], ["Te", "3a", 0, 0, 0.9013]], "relaxed_in": "r²SCAN+rVV10", "starting_structure": "a calculated one from the Alexandria database"}, "values": {"gap_slope_with_pressure_meV_per_GPa": -75.8, "gap_slope_with_log_volume_eV": 2.26, "least_direct_gap_slope_with_log_volume_eV": 1.3, "hydrostatic_bulk_modulus_GPa": 29.8}, "ground_state": {"method": "r²SCAN+rVV10", "program": "dft", "energy_above_hull_meV_per_atom": 48, "band_gap_eV": 0.37, "band_gap_with_spin_orbit_eV": 0.0, "magnetic_order": "none"}, "notes_on_the_results": {"notes": ["With 1% less and more volume (steps of 0.01 in ln V), and the shape and atoms relaxed, the pressure changes by +0.31 and −0.29 GPa, which is a bulk modulus of 29.8 GPa. Each 1% of volume changes a by 0.22% and c by 0.57%.", "The r²SCAN+rVV10 gap changes by −22 meV when squeezed and by +23 meV when stretched, so dE/d ln V is 2.26 eV and dE/dP is −75.8 meV per GPa.", "The least direct gap changes by −13 meV when squeezed and by +12 meV when stretched, so its dE/d ln V is 1.30 eV and its dE/dP is −43.5 meV per GPa.", "Spin–orbit coupling closes the gap in r²SCAN+rVV10, so these values, which leave it out, may be far off.", "The remaining notes are on the crystal's structure and ground state.", "Another structure of this formula, one from the Materials Project in space group P-3m1, lies 12 meV per atom below the crystal."]}, "run_times": {"this_property": ["r²SCAN+rVV10 relaxation in a fixed cell, 5 runs (9 atoms, 169 k-points): from 10 s (1 step) to 21 s (6 steps) on 16 vCPUs (AMD EPYC), summing to 80 s.", "r²SCAN+rVV10 single point with band energies, 3 runs (9 atoms, 100 k-points): from 20 s (bands at 22 k-points) to 21 s (bands at 23 k-points) on 4 vCPUs (AMD EPYC), summing to 62 s.", "Together these used 25 vCPU-minutes."]}}